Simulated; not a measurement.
{"formula": "Ba6Y2Ti4O17", "space_group": "P6_3/mmc", "property": "band gap", "method": {"name": "HSE06, without phonons or spin–orbit coupling, but for the values that name the coupling", "program": "dft"}, "values": {"band_gap_eV": 4.35, "gap_type": "direct", "valence_top_at": "Γ", "conduction_bottom_at": "Γ", "least_direct_gap_eV": 4.35, "band_gap_with_spin_orbit_eV": 4.35}, "structure": {"cell": {"a": 5.934, "c": 29.719}, "sites": [["Ba", "2a", 0, 0, 0], ["Ba", "2b", 0, 0, 0.25], ["Ba", "4f", "1/3", "2/3", 0.0897], ["Ba", "4f", "1/3", "2/3", 0.6843], ["Y", "4e", 0, 0, 0.1268], ["Ti", "4f", "1/3", "2/3", 0.2039], ["Ti", "4f", "1/3", "2/3", 0.5543], ["O", "4f", "1/3", "2/3", 0.005], ["O", "6h", 0.4819, 0.9638, 0.25], ["O", "12k", 0.1681, 0.3362, 0.5772], ["O", "12k", 0.1757, 0.3514, 0.1698]], "relaxed_in": "r²SCAN", "starting_structure": "a measured one from the Crystallography Open Database"}, "ground_state": {"method": "r²SCAN", "program": "dft", "energy_above_hull_meV_per_atom": 0, "band_gap_eV": 3.22, "magnetic_order": "none"}, "notes_on_the_results": {"notes": ["Spin–orbit coupling doesn't change the gap in r²SCAN on this structure, and so is taken not to change HSE06's."], "on_the_method": {"known_error": "In our tests on 35 oxides of early transition metals to which it gave over 4 eV, HSE06's gap was always wider than the measured one, mostly an edge of absorption, by 1.0 eV on average."}}, "run_times": {"this_property": ["HSE06 single point with band energies (58 atoms, 16 k-points, bands at 4 k-points): 56 s on 32 vCPUs (AMD EPYC).", "r²SCAN+SOC single point with band energies (58 atoms, 16 k-points, with a search for the band edges over many further k-points): 68 s on 16 vCPUs (AMD EPYC).", "Together these used 48 vCPU-minutes.", "Of these, the runs added for a study of the band edges with spin–orbit coupling (methods run: r²SCAN+SOC) used 18 vCPU-minutes.", "A calculation may also rest on runs that weren't added for it."]}}